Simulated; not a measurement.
{"formula": "Ba2Ti6O13", "space_group": "C2/m", "property": "electric field gradients and quadrupole couplings", "method": {"name": "r²SCAN+U (U = 1.4 eV on Ti)", "program": "dft", "known_error": "In our tests on 74 crystals, none a known magnet or with a U, 83 quadrupole couplings lay typically 10% from the measured ones, but small ones can be far off, and in four salts with nearly degenerate d orbitals Fe's Mössbauer splittings were mostly 1.6 to 3 times too large."}, "notes": ["The gradients are for atoms at rest. Vzz is the tensor's principal value of largest size. A coupling is the size of eQVzz/h, for the isotope's tabulated quadrupole moment Q (Stone, IAEA, INDC(NDS)-0833, 2021). A site's number counts its element's sites in the structure's order.", "The gradients are those of the magnetic state, whose order, uneven filling of the orbitals or slight distortion can give a site a gradient or an asymmetry that the structure's symmetry forbids. Where it makes a site's atoms differ, the largest is given. An NQR line leaves out the hyperfine field of that order, which would split it.", "The remaining notes are on the crystal's structure and ground state.", "A non-collinear magnetic order, of which none was calculated, may be lower.", "r²SCAN+U can choose the wrong magnetic order, or give one to a crystal that really has none.", "A U can give moments to a compound with one d electron that really has none, as it does the metal SrVO₃, and VO₂, whose ions really pair."], "caution": "Some of these results are doubtful; see the notes after them.", "structure": {"cell": {"a": 15.177, "b": 3.954, "c": 9.086, "beta": 98.39}, "sites": [["Ba", "4i", 0.4491, 0, 0.2246], ["Ti", "4i", 0.1206, 0, 0.0991], ["Ti", "4i", 0.1688, 0, 0.4435], ["Ti", "4i", 0.2472, 0, 0.7787], ["O", "2a", 0, 0, 0], ["O", "4i", 0.0709, 0, 0.3011], ["O", "4i", 0.13, 0, 0.6202], ["O", "4i", 0.1697, 0, 0.9201], ["O", "4i", 0.2357, 0, 0.2461], ["O", "4i", 0.2996, 0, 0.57], ["O", "4i", 0.3754, 0, 0.8896]], "relaxed_in": "r²SCAN+U (U = 1.4 eV on Ti)", "starting_structure": "a calculated one from the Materials Project"}, "values": {"sites": {"Ba": {"Vzz_1e21_V_per_m2": 10.1, "asymmetry": 0.59, "isotope": "137Ba", "quadrupole_coupling_size_MHz": 57.6, "highest_NQR_line_MHz": 30.4}, "Ti1": {"Vzz_1e21_V_per_m2": 0.79, "asymmetry": 0.85, "Vzz_axis": "towards a neighbouring O", "isotope": "49Ti", "quadrupole_coupling_size_MHz": 4.75, "highest_NQR_line_MHz": 0.938}, "Ti2": {"Vzz_1e21_V_per_m2": -5.99, "asymmetry": 0.51, "Vzz_axis": "at 36° to its shortest bond (to O)", "isotope": "49Ti", "quadrupole_coupling_size_MHz": 35.8, "highest_NQR_line_MHz": 7.46}, "Ti3": {"Vzz_1e21_V_per_m2": 3.74, "asymmetry": 0.87, "Vzz_axis": "towards a neighbouring O", "isotope": "49Ti", "quadrupole_coupling_size_MHz": 22.3, "highest_NQR_line_MHz": 4.4}, "O1": {"Vzz_1e21_V_per_m2": 1.87, "asymmetry": 0.1, "isotope": "17O", "quadrupole_coupling_size_MHz": 1.16, "highest_NQR_line_MHz": 0.346}, "O2": {"Vzz_1e21_V_per_m2": 0.77, "asymmetry": 0.63, "isotope": "17O", "quadrupole_coupling_size_MHz": 0.475, "highest_NQR_line_MHz": 0.134}, "O3": {"Vzz_1e21_V_per_m2": -1.15, "asymmetry": 0.68, "isotope": "17O", "quadrupole_coupling_size_MHz": 0.714, "highest_NQR_line_MHz": 0.199}, "O4": {"Vzz_1e21_V_per_m2": 1.27, "asymmetry": 0.07, "isotope": "17O", "quadrupole_coupling_size_MHz": 0.788, "highest_NQR_line_MHz": 0.236}, "O5": {"Vzz_1e21_V_per_m2": 1.23, "asymmetry": 0.54, "isotope": "17O", "quadrupole_coupling_size_MHz": 0.761, "highest_NQR_line_MHz": 0.217}, "O6": {"Vzz_1e21_V_per_m2": 2.73, "asymmetry": 0.22, "isotope": "17O", "quadrupole_coupling_size_MHz": 1.69, "highest_NQR_line_MHz": 0.503}, "O7": {"Vzz_1e21_V_per_m2": -2.28, "asymmetry": 0.02, "isotope": "17O", "quadrupole_coupling_size_MHz": 1.41, "highest_NQR_line_MHz": 0.424}}}, "ground_state": {"method": "r²SCAN+U", "program": "dft", "energy_above_hull_meV_per_atom": 0, "magnetic_order": "antiferromagnetic"}, "notes_on_the_results": {"notes": ["Where the asymmetry is near 1, Vzz's sign and axis say little.", "The remaining notes are on the crystal's structure and ground state.", "One compound that might be among its lowest competing phases, BaTi₇O₁₄ (from the Materials Project, space group P-1, with 88 atoms in its primitive cell), went uncalculated, so the energy above the hull may be too low."]}, "run_times": {"this_property": ["r²SCAN+U single point with electric field gradients (42 atoms, 80 k-points, spin-polarised): 2.5 min on 16 vCPUs (Intel Xeon)."]}}